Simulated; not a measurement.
{"formula": "CaAu5Ga2", "space_group": "Immm", "property": "Mössbauer parameters", "of": {"nucleus": "197Au"}, "method": {"name": "r²SCAN", "program": "dft", "known_error": "Those of linear gold(I) were 11 to 38% too small, and those of square-planar gold(III) up to 1.9 mm/s off, most of all where the measured one is near zero."}, "notes": ["Spin–orbit coupling is left out, which can move the gradients at and beside Au. In our tests it moved some heavy elements' by next to nothing, and Bi's in Bi₂Se₃ by over half.", "Where the asymmetry is near 1, the signs and Vzz's axis say little.", "The line was fitted to shifts from −1.47 to +2.45 mm/s, so one outside that range may be further off."], "values": {"sites": {"Au1": {"isomer_shift_mm_per_s": null, "quadrupole_splitting_mm_per_s": -1.32, "Vzz_1e21_V_per_m2": -10.9, "asymmetry": 0.97, "Vzz_axis": "along c (towards a neighbouring Ga)"}, "Au2": {"isomer_shift_mm_per_s": null, "quadrupole_splitting_mm_per_s": -1.3, "Vzz_1e21_V_per_m2": -12.1, "asymmetry": 0.21, "Vzz_axis": "towards a neighbouring Ga"}}}, "structure": {"cell": {"a": 4.095, "b": 7.145, "c": 10.787}, "sites": [["Ca", "2a", 0, 0, 0], ["Au", "2d", 0.5, 0, 0.5], ["Au", "8l", 0, 0.2066, 0.3655], ["Ga", "4j", 0.5, 0, 0.2577]], "relaxed_in": "r²SCAN", "starting_structure": "a calculated one from the Alexandria database"}, "ground_state": {"method": "r²SCAN", "program": "dft", "energy_above_hull_meV_per_atom": 54, "magnetic_order": "none"}, "notes_on_the_results": {"notes": ["The parameters are for atoms at rest. Velocities are for the γ ray of 77.3 keV. The splitting has the sign of eQVzz, for the ground level's tabulated quadrupole moment Q of +547 mb (Stone, IAEA, INDC(NDS)-0833, 2021). A site's number counts its element's sites in the structure's order.", "At Au1 the isomer shift comes out as +1.52 mm/s.", "At Au2 the isomer shift comes out as +2.84 mm/s.", "By Löwdin's projections in the DFT code, Au1's d orbitals hold 9.69 electrons, and dxy + dx²−y² − (dxz + dyz)/2 − dz² is +0.09, with z along the axis of Vzz; Au2's d orbitals hold 9.68 electrons, and dxy + dx²−y² − (dxz + dyz)/2 − dz² is +0.05, with z along the axis of Vzz. These counts move charge from anions to cations, so they compare only between sites with like neighbours, and to about 0.03 electron. A positive imbalance makes Vzz more positive, but uneven p orbitals, which aren't counted, often outweigh it.", "The isomer shift is against a source in Pt, from the density at the nucleus by a straight line that is fitted to the measured shifts of 12 sites. It misses those by nearly a fifth of their range, so the shift isn't given as a value."]}, "run_times": {"this_property": ["r²SCAN single point with electric field gradients (8 atoms, 2,400 k-points): 3.8 min on 4 vCPUs (Intel Xeon).", "r²SCAN single point with electric field gradients on a coarser k-mesh as a check (8 atoms, 1,296 k-points): 94 s on 4 vCPUs (Intel Xeon).", "r²SCAN single point (8 atoms, 540 k-points): 32 s on 4 vCPUs (AMD EPYC).", "Together these used 23 vCPU-minutes."]}}